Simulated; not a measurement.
{"formula": "BaAlRuO6", "space_group": "P312", "property": "band gap and magnetic moments under pressure", "method": {"name": "r²SCAN, from cells of slightly less and more volume with the shape and atoms relaxed, at 0 K", "program": "dft", "known_error": "In our tests of r²SCAN on nine mostly stiff crystals without moments, the gap's dE/d ln V was on average 1.0 eV from the measured one and its dE/dP 7 meV per GPa, though a soft crystal's error per GPa can be many times that, and those tests say nothing of a magnet's slopes."}, "notes": ["The remaining notes are on the crystal's structure and ground state.", "r²SCAN can choose the wrong magnetic order, or give one to a crystal that really has none."], "caution": "Some of these results are doubtful; see the notes after them.", "structure": {"cell": {"a": 5.073, "c": 5.644}, "sites": [["Ba", "1a", 0, 0, 0], ["Al", "1d", "1/3", "2/3", 0.5], ["Ru", "1f", "2/3", "1/3", 0.5], ["O", "6l", 0.411, 0.0017, 0.6932]], "relaxed_in": "r²SCAN", "starting_structure": "a calculated one from the Alexandria database"}, "values": {"gap_slope_with_pressure_meV_per_GPa": 11.4, "gap_slope_with_log_volume_eV": -0.94, "least_direct_gap_slope_with_log_volume_eV": -1.01, "log_moment_slope_with_log_volume": 0.09, "hydrostatic_bulk_modulus_GPa": 82.4}, "ground_state": {"method": "r²SCAN", "program": "dft", "energy_above_hull_meV_per_atom": 95, "band_gap_eV": 0.59, "magnetic_order": "antiferromagnetic"}, "notes_on_the_results": {"notes": ["With 2% less and more volume (steps of 0.02 in ln V), and the shape and atoms relaxed, in the same magnetic order, the pressure changes by +1.70 and −1.59 GPa, which is a bulk modulus of 82.4 GPa. Each 1% of volume changes a by 0.16% and c by 0.67%.", "The r²SCAN gap changes by +20 meV when squeezed and by −17 meV when stretched, so dE/d ln V is −0.94 eV and dE/dP is 11.4 meV per GPa.", "The least direct gap changes by +22 meV when squeezed and by −19 meV when stretched, so its dE/d ln V is −1.01 eV and its dE/dP is 12.2 meV per GPa.", "The integral of the spin density's size, which is 0.13 μB per atom, changes by −0.19% when squeezed and by +0.16% when stretched, so d ln m/d ln V is 0.09.", "A slope of under 1 eV in the volume is within the method's error, so even its sign is unsure.", "The remaining notes are on the crystal's structure and ground state.", "Without a U, the gap in r²SCAN of a compound with moments on an open d shell can be several times too narrow.", "The ground state leaves out spin–orbit coupling, which is strong on Ru, and can change or remove the moments, and with them the order and any gap."]}, "run_times": {"this_property": ["r²SCAN relaxation in a fixed cell, 7 runs (18 atoms, 144 k-points, spin-polarised): from 29 s (4 steps) to 47 s (5 steps) on 16 vCPUs (AMD EPYC), summing to 4.3 min.", "r²SCAN single point with band energies, 3 runs (18 atoms, 144 k-points, bands at 42 k-points, spin-polarised): 21 to 28 s each on 16 vCPUs (AMD EPYC), summing to 76 s.", "Together these used 89 vCPU-minutes."]}}